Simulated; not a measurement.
{"step": "CH3C(CH3)NH* → CH3C(CH3)N* + H*", "face": "Al₃Ta(110)", "about": "Part of a network of reactions for the thermal atomic layer deposition of Al3Ta on itself. The slab was cut from the crystal at rev-vdW-DF2's lattice (a = 3.846, c = 8.550 Å), and is 8.1 Å thick, with its lowest 57% of atoms held and Al outermost. In rev-vdW-DF2 it had the lowest surface energy of 23 endings of 9 low-index faces that aren't polar, each in its smallest cell, at chemical potentials midway between those of the film's equilibria with its two neighbouring solids. In rev-vdW-DF2's tests of this slab with Cl, CO and an adatom, a finer k-mesh than the energies' moved an energy of adsorption by up to 0.01 eV (0.7%), a wider cell (where the site was the same) by 0.01 eV (0.6%), and more held layers by 0.04 eV (2.3%), where the percentages are of those energies' mean size.", "method": "Plane-wave PAW DFT in our DFT code. rev-vdW-DF2 made the structures and vibrations, from starts that learned potentials proposed, and r²SCAN+rVV10, optB88-vdW and RPBE are single points on those structures. optB88-vdW is close kin to rev-vdW-DF2, so their agreement shows little, and RPBE has no dispersion, so it binds large fragments too weakly. A star marks what is adsorbed. Each fragment is alone in its cell on a clean face, where a film that grows is crowded and rough. Energies are electronic, with no zero-point energy unless they say so. The slab is Al66Ta18, with its lowest 48 atoms held, in a cell of 1.40 nm² by 27.5 Å, with a dipole correction. Its k-mesh is 2×2 shifted for structures and 3×3 for energies, which are extrapolated from a Gaussian smearing of 0.2 eV. Each energy had a search for lower electronic states. rev-vdW-DF2's also tested for a magnet, and the other methods have spin only where it found one. Wavenumbers are with the slab held still, so by the reduced mass the stretch of a bond to one of its atoms is too low, by up to about half where that atom is much the lighter. Reactants and products are each at their lowest found, and apart, from runs that aren't among those timed here. Free molecules and solids were relaxed in rev-vdW-DF2 too, in cells and meshes of their own, and each method has one cutoff for them and the slab. Atoms count as bonded within 1.22 times the sum of their covalent radii plus 0.1 Å, and hollows of different stacking aren't told apart.", "search": "The learned potential PET-MAD began 18 scans and 40 guesses with the bonds half made, and refined the lowest, which it also tried at 24 other places. Another learned potential climbed from 32 copies of the lowest tops. DFT tried 3 of the lowest paths, and a lower one may exist. Moves between sites and conformers are taken to be faster than the step. One calculator jumped between all these structures, which is the likely cause of any warning on its trajectory's energy.", "known_errors": ["Against 15 barriers of small molecules on Ru, Rh, Ir and NiAl, derived from measurements (three are those of functionals that match molecular beams, one of them RPBE), the mean absolute error was 0.41 eV (46% of the mean size) in rev-vdW-DF2, 0.50 (55%) in r²SCAN+rVV10, 0.35 (39%) in optB88-vdW and 0.16 (18%) in RPBE. On average rev-vdW-DF2 put the 7 from the gas 0.56 eV (77%) too low, the 5 splittings on the surface 0.29 eV (31%) too low and the 3 recombinations 0.28 eV (22%) too high. In rev-vdW-DF2, 29 differences between them of over 0.2 eV (0.87 on average) were 58% off, and 86% had the right sign. So rev-vdW-DF2 missed our pass mark (0.2 eV and 25%, with differences under 50% off and 85% right in sign). RPBE met it. Trends between faces are barely tested. No measured case had a halogen, a precursor or a large ligand, or was on Mo or a silicide.", "A random 162 steps were searched again on PET-MAD alone, about three times as hard and from another seed. In rev-vdW-DF2 its top was over 0.1 eV lower (about 14% of a typical barrier) in 24, and that much higher in 11. Only 10 of the lower ones were converged saddles that lead to the products, and those were at most 0.5 eV lower.", "As a test of the program alone, VASP made r²SCAN+rVV10 single points on the same structures for 1099 steps of smaller fragments without spin. Its barriers differed from our DFT code's by a mean 0.004 eV (0.6% of their mean size), and by at most 0.03."], "outcome": "The top is a saddle that was converged on DFT's forces, with a negative curvature along its mode. DFT relaxations from its two sides gave the structures before and after it. Those could stop at 0.05 eV/Å, so either may be a shelf and no true minimum.", "top_above_the_reactants_eV": {"rev-vdW-DF2": 1.14, "r²SCAN+rVV10": 1.09, "optB88-vdW": 1.14, "RPBE": 1.22, "range": "0.13 eV, 11% of their mean size (0.05 eV without RPBE)"}, "top_above_the_free_molecule_eV": {"rev-vdW-DF2": -0.13, "r²SCAN+rVV10": -0.26, "optB88-vdW": -0.16, "RPBE": 0.58, "range": "0.84 eV, 297% of their mean size (0.13 eV without RPBE)", "signs": "differ, but only by RPBE's"}, "reaction_energy_eV": {"rev-vdW-DF2": -0.17, "r²SCAN+rVV10": -0.12, "optB88-vdW": -0.25, "RPBE": -0.08, "range": "0.17 eV, 110% of their mean size (0.13 eV without RPBE)", "signs": "agree"}, "rates": {"about": "By transition-state theory, at kT/h over the highest in free energy of the top and the two sides, with no tunnelling, diffusion or count of equivalent paths. Where two fragments meet, a constant is per site, and is to be multiplied by both coverages. The adsorbate's atoms vibrate harmonically on a rigid slab, with imaginary modes and those under 50 cm⁻¹ raised to that, which understates the entropy of what is loosely bound.", "°C": [200, 300, 400], "forward": {"rev-vdW-DF2_zero_point_change_to_the_top_eV": -0.2, "rev-vdW-DF2_prefactor_over_the_top_at_300_°C_per_s": "4.7e+12", "log10_rate_constant_per_s": {"rev-vdW-DF2": [2.7, 4.5, 5.7], "r²SCAN+rVV10": [3.2, 4.9, 6.1], "optB88-vdW": [2.6, 4.5, 5.7], "RPBE": [1.7, 3.7, 5.1], "range": [1.5, 1.2, 1.0], "range_without_RPBE": [0.6, 0.4, 0.4]}}, "backward": {"rev-vdW-DF2_zero_point_change_to_the_top_eV": -0.03, "rev-vdW-DF2_prefactor_over_the_top_at_300_°C_per_s": "5.3e+12", "log10_rate_constant_per_s": {"rev-vdW-DF2": [-0.9, 1.5, 3.2], "r²SCAN+rVV10": [0.2, 2.4, 3.9], "optB88-vdW": [-1.7, 0.8, 2.6], "RPBE": [-0.9, 1.5, 3.2], "range": [1.9, 1.6, 1.3], "range_without_RPBE": [1.9, 1.6, 1.3]}}, "from_the_gas": {"about": "Of an ideal gas that is trapped at every collision, and then either leaves or takes this step, on 15 sites a nm².", "collisions_per_site_and_s_at_10_Pa": [11000.0, 9700.0, 9000.0], "log10_chance_per_collision": {"rev-vdW-DF2": [-1.5, -1.8, -2.0], "r²SCAN+rVV10": [-0.3, -0.7, -1.0], "optB88-vdW": [-1.1, -1.5, -1.7], "RPBE": [-8.9, -8.0, -7.2], "range": [8.6, 7.3, 6.2], "range_without_RPBE": [1.2, 1.1, 1.0]}}}, "in_rev-vdW-DF2": {"apart": {"CH3C(CH3)NH*": "N to 1 Al", "CH3C(CH3)N*": "N to 2 Al", "H*": "H to 2 Al"}, "along_the_path": {"before": {"eV_against_the_top_on_the_structures_mesh": -1.16, "parting_N10–H11_Å": 1.03, "bonded": "N to 1 Al"}, "top": {"eV_against_the_top_on_the_structures_mesh": 0.0, "parting_N10–H11_Å": 1.14, "bonded": "N to 2 Al"}, "after": {"eV_against_the_top_on_the_structures_mesh": -1.61, "parting_N10–H11_Å": 2.22, "bonded": "N to 2 Al; H to 1 Ta"}}, "at_the_top": {"bonds_to_the_slab_Å": {"N10–Al(s)": [1.99, 1.99]}, "own_bonds_Å": {"C1–C5": 1.49, "C5–C6": 1.49, "C5–N10": 1.37}, "bader_charge_e": -0.9, "bader_charges_e": {"C1": 0.02, "C5": 0.42, "C6": 0.02, "N10": -1.65}, "work_function_eV": {"clean": 4.01, "with_it": 3.58}, "moment_of_the_cell_μB": 0.6, "largest_move_of_a_slab_atom_Å": 0.09, "wavenumbers_cm-1": "273i 25i 69 81 114 126 208 228 235 410 571 612 702 799 892 957 1020 1027 1251 1298 1336 1350 1401 1418 1422 1423 1815 2825 2829 2917 2922 3016 3023", "structure_Å": "C1 0.00 0.00 3.53; H2 0.39 1.04 3.63; H3 -0.09 -0.42 4.54; H4 0.77 -0.56 2.97; C5 -1.30 0.00 2.80; C6 -2.60 0.00 3.52; H7 -3.36 -0.58 2.97; H8 -2.51 -0.40 4.54; H9 -3.00 1.03 3.60; N10 -1.30 0.26 1.45; H11 -1.30 1.36 1.17; Al(s) 0.11 0.10 0.05; Al(s) -2.70 0.10 0.05"}}, "notes": ["The top's structure and vibrations were found without spin. Its single point has spin, which lowers it by 0.03 eV in rev-vdW-DF2.", "No barrier was sought between the gas and its adsorbed state."], "doubts": ["Some of these results are doubtful; see the notes after them."], "notes_on_the_results": {"doubts": ["The top has a force of 0.87 eV/Å in the run that gave its energy.", "The top had the program's warning on its electronic state: unconfirmed state.", "The minimum just after the top lies 0.31 eV below the products apart, so the way back from there is that much higher."]}, "run_times": ["a search for a fragment's poses with the learned potential PET-MAD (95 atoms): 516 s on 16 vCPUs (AMD EPYC).", "a search for a step's saddles with the learned potential PET-MAD (95 atoms): 1,595 s on 16 vCPUs (Intel Xeon).", "rev-vdW-DF2 search for a saddle and its ends in our DFT code, with the learned potential PET-MAD choosing the steps, 2 runs (95 atoms): 967 to 1,291 s each on 16 vCPUs (AMD EPYC, Intel Xeon).", "rev-vdW-DF2 relaxation of a slab in our DFT code (84 atoms): 35 s on 16 vCPUs (AMD EPYC).", "rev-vdW-DF2 single point on a slab in our DFT code, with a search for lower electronic states, 3 runs (84 to 95 atoms): 17 to 1,027 s each on 16 vCPUs (AMD EPYC, Intel Xeon).", "r²SCAN+rVV10 single point on a slab in our DFT code, with a search for lower electronic states, 2 runs (84 to 95 atoms): 101 to 1,463 s each on 16 vCPUs (AMD EPYC, Intel Xeon).", "optB88-vdW single point on a slab in our DFT code, with a search for lower electronic states, 2 runs (84 to 95 atoms): 38 to 414 s each on 16 vCPUs (AMD EPYC).", "RPBE single point on a slab in our DFT code, with a search for lower electronic states, 2 runs (84 to 95 atoms): 43 to 363 s each on 16 vCPUs (AMD EPYC, Intel Xeon).", "searches for saddles and their ends with a learned potential, and not DFT (95 atoms): 30 s on one shared H100.", "rev-vdW-DF2 force constants of an adsorbate by finite differences in our DFT code, 2 runs (95 atoms): 510 to 706 s each on 16 vCPUs (AMD EPYC)."]}